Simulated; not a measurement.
{"formula": "YFeIrO6", "space_group": "P-31c", "property": "lattice thermal conductivity", "of": {"temperature_K": 300}, "method": {"name": "harmonic phonons by finite displacements in r²SCAN+U", "program": "Our DFT code for the forces and phonopy 4.13 for the interpolation, with our own scripts for the force constants and sums", "known_error": "In our tests of r²SCAN, 11 of 136 crystals with a measured structure had an imaginary mode, and in 7 crystals whose lowest mode was at 20i to 73i cm⁻¹, VASP's lay within 9 cm⁻¹ of it."}, "notes": ["The values leave out spin–orbit coupling.", "The remaining notes are on the crystal's structure and ground state.", "The magnetic orders were compared without spin–orbit coupling, which is strong on Ir, and can change which is lowest.", "r²SCAN+U can choose the wrong magnetic order, or give one to a crystal that really has none."], "caution": "Some of these results are doubtful; see the notes after them.", "values": {"conductivity_W_per_m_K": null}, "structure": {"cell": {"a": 5.292, "c": 8.571}, "sites": [["Y", "2c", "1/3", "2/3", 0.25], ["Fe", "2b", 0, 0, 0], ["Ir", "2d", "2/3", "1/3", 0.25], ["O", "12i", 0.0434, 0.353, 0.6228]], "relaxed_in": "r²SCAN+U (U = 2.5 eV on Fe)", "starting_structure": "a calculated one from the Alexandria database"}, "ground_state": {"method": "r²SCAN+U", "program": "our DFT code", "energy_above_hull_meV_per_atom": 168, "magnetic_order": "ferrimagnetic"}, "notes_on_the_results": {"notes": ["No conductivity was calculated, since the Boltzmann equation needs every phonon to be real.", "With so small a gap the electrons are smeared by 0.15 eV, as a metal's are, which can put some of them across it.", "There are imaginary modes at 2 of the 4 wavevectors that were calculated. The lowest calculated mode is 24i cm⁻¹ at M. It has 73% of its kinetic energy on Y, 16% on Fe and 11% on O. Y moves furthest. So the crystal would probably distort at 0 K, unless zero-point motion prevents it. Heat can make such a structure stable, which harmonic phonons can't show.", "The remaining notes are on the crystal's structure and ground state.", "The crystal has moments on Ir, which has no U, and in our tests on such compounds so narrow a gap in r²SCAN+U was typically a seventh of HSE06's."]}, "run_times": {"this_property": ["Our DFT code, r²SCAN+U single point, 77 runs (spin-polarised): from 19 s (18 atoms, 192 k-points) to 8.7 min (36 atoms, 300 k-points) on 16 vCPUs, summing to 3.0 h.", "phonopy, phonon spectrum and thermal properties from given force constants (18 atoms): 2 s on 4 vCPUs (AMD EPYC).", "phonopy, phonon density of states from given force constants (18 atoms): 2 s on 4 vCPUs (AMD EPYC).", "Together these used 48 vCPU-hours."]}}